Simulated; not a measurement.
{"material": "amorphous SiO₂/largely crystalline HfO₂ with an oxide layer of 50% Dy and 50% Ge", "family": "dipole layers between amorphous silica and largely crystalline hafnia", "design": {"dopant": "Ge", "codopant": "Dy", "share": 50}, "added_cations_1e14_per_cm2": {"Dy": 3.63, "Ge": 3.63}, "method": "Learned potentials made this structure. NEP89 quenched the two films, and PET-MAD relaxed them, and then, with every mass set to 25 u, melted the middle of the stack at 5000 K, held it at 3200 K for 4.5 ps, cooled it to 1400 K in 9 ps and then to 100 K, and relaxed it. r²SCAN in our DFT code at 500 eV (PAW, Γ point, dipole correction) then relaxed it for up to 12 steps, towards 0.12 eV/Å. Atoms tagged 0 stayed where the potentials put them, and those tagged 2 moved as one body. The undoped stacks' and crystalline oxides' values were calculated beforehand in our DFT code, with the same PAW files. A threshold shift is the vacuum step of a blank, which is the same stack with a layer of HfO₂, less this stack's. The learned potential is poor for open 4f shells, so it melted Y in place of Dy, and only the DFT relaxation tells the two apart. There Dy is trivalent, with its 4f electrons held in the core, so their levels are left out of the gap.", "check_against_measurements": "This method missed its check: for six elements, differences between mean shifts were 0.32 V off, where 0.25 was allowed and predicting no change gives 0.44. That supports a large change's direction, and not its size. The other quantities are unchecked. Measured with Dy alone, in other stacks: about −0.25 V from a 1 nm cap, of which an unknown share reached the interface (Van Elshocht et al., Journal of Vacuum Science and Technology B 27, 209, 2009). No measured shift was compared for Ge.", "limits": "There is no silicon channel, gate metal or fixed charge, and the layer was put at the interface by hand. The potentials have no explicit long-range electrostatics. PET-MAD's energies favour large dipoles more than r²SCAN's do, so it probably exaggerates differences between layers. The slab's free faces can set its gap. The melt's height is fixed by an assumed volume for each oxide, which the added thickness mostly repeats.", "note": "This is one small glass. Its step scatters from glass to glass by 0.6 to 1.2 V, depending on the layer, so only the mean of many is a prediction. A state's shares are as our DFT code divides it among the atoms, and another division would give other shares.", "caution": "Some of these results are doubtful; see the notes after them.", "zero_of_the_shifts": "The blank only adds HfO₂ to HfO₂, which should shift nothing, yet its vacuum step lies 0.26 ± 0.05 V from that of the stack with no layer, for an unknown cause. So the zero of these shifts is unsure by about that much, and those from the blank were mostly more negative than the measured ones. This layer's mean shift is negative from the blank and positive from the stack with no layer, so the calculation doesn't show which way it moves a threshold.", "threshold_shift_of_all_cells_V": {"mean": -0.188, "standard_error": 0.068, "cells": 127, "mean_from_the_stack_with_no_layer": 0.074}, "r2SCAN": {"vacuum_step_hafnia_less_silica_eV": -2.269, "slab_gap_eV": 3.911, "highest_filled_state_shares": {"O": 0.95, "Si": 0.03, "Hf": 0.0, "Ge": 0.0, "Dy": 0.01}, "lowest_empty_state_shares": {"O": 0.4, "Si": 0.0, "Hf": 0.59, "Ge": 0.01, "Dy": 0.0}, "threshold_shift_V": 0.846, "largest_force_left_eV_per_angstrom": 0.096, "dopants": {"Dy": {"effective_coordination_number": 5.05, "oxygen_bond_angstrom": 2.259, "share_of_its_oxygens_on_Si": 0.53, "share_of_its_oxygens_on_Hf": 0.42}, "Ge": {"effective_coordination_number": 4.15, "oxygen_bond_angstrom": 1.79, "share_of_its_oxygens_on_Si": 0.38, "share_of_its_oxygens_on_Hf": 0.56}}, "Si_O_Si_bridges": 39, "oxygens_on_one_Si": 18, "O_O_bonds": 0}, "structure_from_the_learned_potentials": {"cell_angstrom": [10.5, 10.5, 29.0], "elements": "O O Si O O O O O O Si Si O Si Si Si O O O Si O O O Si O O O Si Si O O Si O O O Si O Si O O Si O O O O O Si O Si O Si Si O O Si Si Si O O O O O Si O O O O Si Si O O O O Hf Hf O Hf O O Hf O Hf O O Hf Hf O Hf O Hf O O O O O O Hf O O O O O Hf O Hf O O Hf Hf O O Hf O O O O O O O O O Hf O O O O Hf O O Hf Hf Hf O O Hf O Hf Hf O O O O O Hf O Ge O O Dy Dy O O O O O O O O O Ge O Dy Ge Dy O O Ge", "tags": "1000010001111101010001000001111010010001110111011001110010010001001010101112121211112221212222111111221111212121222121221211221211112222222211221111111111111111111111", "positions_angstrom": [[5.417, 4.109, 10.101], [2.27, 1.735, 8.287], [4.449, 5.534, 6.089], [8.019, 7.15, 5.096], [8.524, 3.012, 6.321], [10.473, 5.273, 10.374], [5.318, 6.712, 5.348], [0.569, 9.319, 8.536], [6.514, 10.289, 7.587], [2.611, 0.718, 9.524], [2.526, 6.21, 13.811], [5.833, 8.724, 9.652], [2.651, 1.226, 18.54], [0.523, 1.382, 11.557], [6.81, 8.898, 8.404], [5.815, 0.604, 15.318], [5.598, 1.404, 5.724], [8.333, 9.042, 9.02], [6.651, 0.181, 5.988], [6.735, 7.722, 7.294], [9.37, 0.597, 7.74], [9.259, 1.399, 14.761], [8.494, 4.187, 7.433], [1.124, 5.967, 8.212], [9.398, 8.479, 6.787], [2.342, 7.92, 7.065], [1.857, 1.486, 6.699], [9.612, 3.917, 10.115], [3.606, 1.42, 10.637], [3.121, 9.585, 11.521], [6.762, 9.699, 15.075], [7.057, 4.287, 8.134], [2.284, 4.74, 13.237], [2.818, 5.676, 5.995], [5.484, 4.293, 8.478], [3.325, 0.856, 17.132], [4.62, 2.615, 6.221], [8.17, 0.663, 5.552], [8.886, 5.684, 7.017], [5.927, 7.642, 10.849], [6.398, 6.257, 15.907], [6.683, 6.321, 10.233], [1.88, 10.378, 6.467], [2.417, 7.532, 12.895], [10.265, 2.685, 10.958], [1.422, 5.821, 9.808], [4.791, 5.529, 7.684], [2.922, 7.972, 11.425], [6.637, 8.02, 12.208], [1.972, 9.331, 7.7], [1.638, 6.504, 6.745], [8.1, 4.141, 10.74], [5.443, 8.804, 14.697], [6.662, 4.866, 10.962], [9.27, 1.555, 6.417], [6.573, 7.714, 5.674], [1.856, 7.322, 10.374], [0.367, 1.914, 6.14], [4.869, 4.063, 5.489], [7.97, 9.863, 13.999], [4.868, 2.918, 7.823], [9.285, 6.987, 6.135], [3.149, 9.836, 8.692], [5.99, 4.911, 12.424], [9.59, 3.572, 8.462], [6.321, 9.27, 5.202], [9.481, 0.041, 13.936], [9.541, 9.507, 8.043], [1.177, 0.561, 10.328], [3.066, 2.214, 5.902], [2.547, 4.747, 10.189], [0.346, 6.641, 5.744], [4.983, 4.794, 19.763], [8.253, 4.538, 19.719], [6.649, 5.747, 20.329], [3.112, 0.731, 22.366], [10.433, 2.581, 16.823], [8.362, 9.822, 21.888], [5.067, 9.888, 19.475], [6.611, 7.418, 23.901], [10.196, 1.65, 18.546], [3.217, 0.036, 14.097], [9.788, 8.459, 19.603], [8.606, 2.955, 15.786], [10.112, 5.978, 22.378], [3.108, 4.604, 23.851], [8.365, 3.314, 23.474], [8.114, 6.125, 18.274], [4.863, 8.565, 23.472], [8.616, 0.569, 18.236], [1.363, 7.094, 22.085], [4.86, 1.849, 22.081], [4.862, 7.097, 22.083], [3.11, 9.855, 23.834], [6.632, 0.451, 20.363], [8.285, 9.882, 19.776], [1.232, 6.543, 14.83], [1.404, 7.504, 18.789], [1.924, 2.678, 18.81], [10.162, 0.389, 20.325], [10.11, 7.417, 23.9], [3.112, 5.978, 22.378], [6.596, 3.248, 20.033], [1.183, 4.403, 19.716], [10.062, 5.716, 20.245], [9.558, 4.48, 15.22], [6.611, 5.981, 22.375], [3.916, 9.942, 15.8], [10.116, 2.164, 23.894], [9.907, 3.21, 19.789], [8.362, 8.568, 23.472], [3.286, 8.737, 19.644], [8.367, 4.573, 21.895], [1.366, 1.848, 22.076], [1.357, 9.82, 21.887], [4.973, 3.525, 18.155], [6.614, 9.86, 23.844], [2.834, 5.624, 16.943], [4.867, 9.821, 21.888], [10.117, 4.606, 23.852], [1.212, 9.249, 19.864], [3.112, 2.161, 23.901], [5.004, 6.286, 18.316], [5.708, 0.822, 18.12], [4.858, 4.57, 21.895], [4.861, 3.314, 23.476], [6.643, 3.172, 15.038], [6.612, 4.607, 23.846], [3.219, 7.345, 17.937], [6.618, 7.461, 17.48], [10.015, 6.852, 18.332], [3.434, 0.815, 19.919], [8.36, 7.097, 22.083], [10.114, 0.729, 22.368], [6.612, 2.167, 23.897], [1.362, 8.564, 23.472], [6.612, 0.732, 22.369], [3.114, 7.414, 23.904], [10.111, 9.858, 23.843], [8.363, 1.848, 22.081], [2.374, 8.576, 16.244], [3.029, 5.37, 20.096], [1.365, 3.313, 23.474], [1.362, 4.569, 21.893], [0.795, 8.173, 15.452], [6.736, 8.627, 19.257], [1.86, 1.81, 12.471], [3.542, 3.687, 11.681], [5.958, 6.758, 13.783], [1.299, 0.221, 18.459], [7.802, 3.179, 17.805], [0.474, 5.085, 17.965], [7.337, 9.013, 16.42], [0.12, 9.468, 14.492], [4.712, 1.856, 12.868], [3.941, 3.038, 15.267], [4.74, 8.741, 17.459], [10.085, 7.755, 16.599], [5.266, 2.186, 14.552], [10.007, 0.457, 12.441], [4.747, 4.799, 16.266], [6.339, 2.366, 18.493], [1.057, 4.356, 15.941], [3.99, 6.189, 14.514], [4.363, 7.238, 11.202], [3.306, 0.65, 12.419]]}, "structure_after_r2SCAN": {"cell_angstrom": [10.5, 10.5, 29.0], "elements": "O O Si O O O O O O Si Si O Si Si Si O O O Si O O O Si O O O Si Si O O Si O O O Si O Si O O Si O O O O O Si O Si O Si Si O O Si Si Si O O O O O Si O O O O Si Si O O O O Hf Hf O Hf O O Hf O Hf O O Hf Hf O Hf O Hf O O O O O O Hf O O O O O Hf O Hf O O Hf Hf O O Hf O O O O O O O O O Hf O O O O Hf O O Hf Hf Hf O O Hf O Hf Hf O O O O O Hf O Ge O O Dy Dy O O O O O O O O O Ge O Dy Ge Dy O O Ge", "tags": "1000010001111101010001000001111010010001110111011001110010010001001010101112121211112221212222111111221111212121222121221211221211112222222211221111111111111111111111", "positions_angstrom": [[5.441, 4.077, 10.096], [2.27, 1.735, 8.287], [4.449, 5.534, 6.089], [8.019, 7.15, 5.096], [8.524, 3.012, 6.321], [10.526, 5.237, 10.38], [5.318, 6.712, 5.348], [0.569, 9.319, 8.536], [6.514, 10.289, 7.587], [2.64, 0.713, 9.497], [2.613, 6.128, 13.762], [5.829, 8.679, 9.642], [2.772, 1.116, 18.413], [0.583, 1.345, 11.528], [6.81, 8.898, 8.404], [5.939, 0.501, 15.214], [5.598, 1.404, 5.724], [8.33, 9.044, 9.022], [6.651, 0.181, 5.988], [6.735, 7.722, 7.294], [9.37, 0.597, 7.74], [9.337, 1.239, 14.713], [8.494, 4.187, 7.433], [1.124, 5.967, 8.212], [9.398, 8.479, 6.787], [2.342, 7.92, 7.065], [1.857, 1.486, 6.699], [9.662, 3.888, 10.107], [3.651, 1.396, 10.594], [3.205, 9.518, 11.491], [6.87, 9.599, 14.972], [7.057, 4.287, 8.134], [2.392, 4.651, 13.197], [2.818, 5.676, 5.995], [5.484, 4.293, 8.478], [3.453, 0.739, 17.018], [4.62, 2.615, 6.221], [8.17, 0.663, 5.552], [8.886, 5.684, 7.017], [5.985, 7.587, 10.819], [6.514, 6.131, 15.79], [6.726, 6.26, 10.202], [1.88, 10.378, 6.467], [2.469, 7.462, 12.872], [10.331, 2.654, 10.937], [1.468, 5.779, 9.79], [4.791, 5.529, 7.684], [2.994, 7.913, 11.409], [6.738, 7.965, 12.151], [1.972, 9.331, 7.7], [1.638, 6.504, 6.745], [8.152, 4.088, 10.739], [5.541, 8.708, 14.607], [6.714, 4.808, 10.935], [9.27, 1.555, 6.417], [6.573, 7.714, 5.674], [1.934, 7.27, 10.353], [0.367, 1.914, 6.14], [4.869, 4.063, 5.489], [8.072, 9.721, 13.892], [4.868, 2.918, 7.823], [9.285, 6.987, 6.135], [3.149, 9.836, 8.692], [6.059, 4.828, 12.403], [9.59, 3.572, 8.462], [6.321, 9.27, 5.202], [9.568, -0.084, 13.841], [9.541, 9.507, 8.043], [1.232, 0.514, 10.312], [3.066, 2.214, 5.902], [2.594, 4.697, 10.148], [0.346, 6.641, 5.744], [5.102, 4.664, 19.617], [8.374, 4.413, 19.564], [6.766, 5.61, 20.179], [3.231, 0.583, 22.218], [10.551, 2.474, 16.7], [8.481, 9.675, 21.74], [5.188, 9.762, 19.314], [6.73, 7.27, 23.753], [10.324, 1.526, 18.411], [3.318, -0.02, 14.028], [9.906, 8.345, 19.448], [8.729, 2.856, 15.652], [10.231, 5.831, 22.23], [3.227, 4.457, 23.703], [8.484, 3.166, 23.326], [8.236, 6.008, 18.135], [4.982, 8.418, 23.324], [8.729, 0.474, 18.104], [1.482, 6.947, 21.937], [4.98, 1.702, 21.933], [4.981, 6.949, 21.935], [3.229, 9.707, 23.686], [6.748, 0.32, 20.218], [8.404, 9.761, 19.629], [1.317, 6.424, 14.783], [1.526, 7.342, 18.688], [2.048, 2.569, 18.677], [10.282, 0.265, 20.181], [10.229, 7.269, 23.752], [3.231, 5.83, 22.23], [6.725, 3.113, 19.894], [1.299, 4.307, 19.546], [10.175, 5.593, 20.096], [9.71, 4.338, 15.04], [6.73, 5.833, 22.227], [4.026, 9.82, 15.687], [10.235, 2.016, 23.746], [10.04, 3.095, 19.636], [8.481, 8.421, 23.324], [3.391, 8.633, 19.502], [8.486, 4.425, 21.747], [1.485, 1.701, 21.928], [1.476, 9.672, 21.739], [5.092, 3.396, 18.017], [6.733, 9.713, 23.696], [2.948, 5.468, 16.858], [4.986, 9.674, 21.74], [10.236, 4.459, 23.704], [1.334, 9.117, 19.72], [3.231, 2.013, 23.753], [5.124, 6.16, 18.185], [5.835, 0.699, 17.979], [4.977, 4.423, 21.747], [4.98, 3.166, 23.328], [6.777, 3.048, 14.902], [6.732, 4.46, 23.698], [3.323, 7.206, 17.808], [6.724, 7.335, 17.355], [10.127, 6.738, 18.184], [3.556, 0.705, 19.789], [8.48, 6.95, 21.935], [10.233, 0.582, 22.22], [6.731, 2.019, 23.749], [1.481, 8.416, 23.324], [6.731, 0.584, 22.221], [3.234, 7.267, 23.756], [10.23, 9.711, 23.695], [8.482, 1.701, 21.933], [2.48, 8.458, 16.134], [3.153, 5.251, 19.966], [1.484, 3.165, 23.326], [1.481, 4.421, 21.744], [0.899, 8.078, 15.332], [6.861, 8.506, 19.122], [1.922, 1.743, 12.449], [3.611, 3.618, 11.619], [6.042, 6.673, 13.698], [1.428, 0.102, 18.327], [7.915, 3.089, 17.659], [0.565, 4.97, 17.797], [7.437, 8.9, 16.315], [0.242, 9.357, 14.347], [4.831, 1.747, 12.765], [4.068, 2.926, 15.144], [4.855, 8.609, 17.346], [10.193, 7.72, 16.501], [5.394, 2.072, 14.435], [10.058, 0.398, 12.363], [4.857, 4.681, 16.141], [6.465, 2.246, 18.349], [1.196, 4.203, 15.794], [4.076, 6.126, 14.462], [4.439, 7.165, 11.235], [3.386, 0.594, 12.354]]}, "notes_on_the_results": {"known_limit": "Where our DFT code holds a lanthanide's 4f shell in the core, it uses pslibrary's PAW files with an added f projector. That projector was set by agreement with VASP, so a repeat in VASP isn't wholly independent. "}, "run_times": ["melt and quench of 2 cells with the learned potential PET-MAD, 64 runs (166 atoms): 1,964 to 5,375 s each on 4 vCPUs (AMD EPYC, Intel Xeon).", "r²SCAN relaxation in our DFT code, 128 runs (166 atoms): 105 to 1,311 s each on 16 vCPUs (AMD EPYC, Intel Xeon).", "HSE06 single point in our DFT code, 4 runs (166 atoms): 472 to 553 s each on 16 vCPUs (AMD EPYC)."]}